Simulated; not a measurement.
{"formula": "Nb5S4", "space_group": "I4/m", "property": "optical response and colour of a metal", "method": {"name": "r²SCAN", "program": "dft", "known_error": "In our tests on 21 metals, its reflectance near 633 nm missed the measured one by 4 percentage points in the median, but by 19 to 28 in copper, TiN and AuAl₂, and in an earlier test by 38 in VN."}, "notes": ["The spectrum is that of independent particles, without local fields or spin–orbit coupling. The free electrons' damping isn't calculated, but taken as 0.1 eV. The transitions between bands are smeared by 0.1 eV, and their lifetimes, which would smooth peaks and dips, are left out.", "A reflectance is a flat surface's at normal incidence, and the colour is that of its mirror reflection in daylight. They and ε are means over polarisations. The film is free-standing and has that mean ε, and the sunlight is AM1.5G. The sphere is far smaller than the wavelength, and a value for a range is a mean over photon energy.", "The lowest plasmon is taken as the first energy at which ε₁ rises through zero with an ε₂ under 2, or under 5 if that zero is sharp. The strongest peak of energy loss can lie far higher. Over 8 eV ε₁ often grazes zero, so the plasmon can be many eV wide, and another zero could have counted. Its energy hasn't been tested against measurement."], "structure": {"cell": {"a": 9.664, "c": 3.332}, "sites": [["Nb", "2a", 0, 0, 0], ["Nb", "8h", 0.2981, 0.3746, 0], ["S", "8h", 0.0608, 0.2735, 0]], "relaxed_in": "r²SCAN", "starting_structure": "a calculated one from the Alexandria database"}, "values": {"unscreened_plasma_energy_of_free_electrons_eV": 3.11, "least_unscreened_plasma_energy_over_polarisations_eV": 2.61, "polarisation_of_plasmon_and_onset": "along c", "lowest_plasmon_eV": 22.55, "interband_onset_eV": null, "reflectance_percent": {"450 nm": 51, "550 nm": 51, "633 nm": 54, "650 nm": 54}, "permittivity_at_633_nm": {"ε1": 1.0, "ε2": 22}, "interband_ε2": {"0.5 eV": 63, "0.75 eV": 46, "1 eV": 32, "1.25 eV": 26, "1.5 eV": 24, "2 eV": 21, "3 eV": 15, "5 eV": 7.1}, "colour_CIELAB": {"L*": 77, "a*": 2, "b*": 1, "C*": 3}, "sunlight_absorbed_by_an_opaque_piece_percent": 44, "daylight_through_a_10_nm_film_percent": 24, "width_of_hyperbolic_range_eV": 0.0, "absorption_of_a_small_sphere_in_water_um2_per_um3": {"400 to 700 nm": 14, "700 to 1350 nm": 5.3}, "mean_interband_ε2_from_800_to_2500_nm": 36}, "ground_state": {"method": "r²SCAN", "program": "dft", "energy_above_hull_meV_per_atom": 12, "magnetic_order": "none"}, "notes_on_the_results": {"notes": ["The free electrons' plasma energy is 3.11 eV (2.6 across c and 3.9 along c). The plasmon is given for light polarised along c, where the crystal conducts best. That polarisation's ε₁ first rises through zero at 1.67 eV, but with an ε₂ of 18 that is too damped to count as a plasmon. The lowest zero that is sharp, or has little loss, is the plasmon at 22.55 eV.", "For light polarised along c, the ε₂ of the transitions between bands is already over 1 at 0.3 eV, the lowest energy that is looked at, so no onset is given. A clear window, in which it stays under 1 just above the plasmon, is looked for only where the plasmon lies under 5 eV.", "At 633 nm, by axis, ε is 1.7 + 23i across c and −0.28 + 18i along c. Depending on the polarisation, it reflects 55% across c and 53% along c, a contrast of 2 points.", "The absorption of a small sphere of it in water has no strong, clear peak between 0.5 and 5 eV, but rises to 55 μm² per μm³ by 5 eV. The sphere's plasmon needs ε₁ near −3.5 and a small ε₂.", "From 2.41 eV to 3.31 eV, ε₁ is negative for one polarisation and positive for another, and that is the widest of several such stretches. But to count as hyperbolic it has to be larger in size than ε₂ in both, and no such range is 0.05 eV wide. Within that stretch it comes nearest at 2.68 eV, where ε is 3.2 + 17i across c and −3.2 + 17i along c."]}, "run_times": {"this_property": ["r²SCAN single point with independent-particle optics (9 atoms, 375 k-points, 72 empty bands): 42 min on 4 vCPUs (AMD EPYC)."]}}